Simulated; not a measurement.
{"formula": "KAu(IO3)4", "space_group": "C2", "property": "point defect", "of": {"defect": "C on O's site", "site": ["O", "4c", 0.1177, 0.82, 0.4043]}, "method": {"name": "r²SCAN supercell at one k-point, searched from several starting structures in PBEsol, corrected for its size, and set against HSE06's band edges", "program": "VASP 6.6.1, with our DFT code for the band edges and the permittivity, and pydefect 0.10.1 for the correction", "known_error": "Twenty-four acceptors' levels were 0.26 eV from measured ones on average, and mostly too deep; formation energies were 0.5 eV off for Schottky and Frenkel pairs, nearly all in halides, and a like calculation of neutral oxygen vacancies was 0.8 eV off."}, "notes": ["The remaining notes are on the crystal's structure and ground state.", "In our tests on compounds of Rh, Ir, Pd, Pt or Au with oxygen or a halogen, the gap in r²SCAN was typically 30 to 50% narrower than HSE06's, which may itself be too wide."], "caution": "Some of these results are doubtful; see the notes after them.", "values": {"stable_charges": null, "transition_levels": null, "formation_energy_with_fermi_level_at_valence_band_top_eV": null, "formation_energy_with_fermi_level_in_mid_gap_eV": null}, "structure": {"cell": {"a": 13.477, "b": 5.485, "c": 8.373, "beta": 108.96}, "sites": [["K", "2a", 0, -0.008, 0], ["Au", "2b", 0, 0.8187, 0.5], ["I", "4c", 0.1533, 0.506, 0.3423], ["I", "4c", 0.1786, 0.5553, 0.8341], ["O", "4c", 0.0263, 0.4297, 0.1983], ["O", "4c", 0.1029, 0.8366, 0.7308], ["O", "4c", 0.1177, 0.82, 0.4043], ["O", "4c", 0.15, 0.3466, 0.5291], ["O", "4c", 0.1984, 0.1473, 0.1888], ["O", "4c", 0.1962, 0.6819, 0.0409]], "relaxed_in": "r²SCAN", "starting_structure": "a calculated one from the Materials Project"}, "ground_state": {"method": "r²SCAN", "program": "our DFT code", "energy_above_hull_meV_per_atom": 0, "magnetic_order": "none"}, "notes_on_the_results": {"notes": ["Charges from +4 to −2 were calculated, in a supercell of 72 atoms whose images lie 10.0 Å apart. There, at one mean-value k-point, away from Γ, VASP relaxed 25 defect structures with PBEsol, and then, with r²SCAN, the best at each charge that the defect held. A relaxation stops, often at its first step in the second functional, once it is predicted to gain under 4 meV more in the first or 8 meV in the second, and that gain is counted. One that runs out of steps may have up to 50 meV left. The size correction (after Kumagai and Oba) uses a static permittivity of 6.8 to 11.2 by axis. Of three sites it is on the one that is lowest at a charge of −2, by 0.59 and 0.61 eV in PBEsol. Its other charges were started only there, and on another site its levels may differ. Of the six sites that O has, only three were calculated.", "The band edges are HSE06's, by our DFT code, 3.7 eV apart. Aligned by the mean electrostatic potential, HSE06's valence-band top lies 0.69 eV below r²SCAN's, and its conduction-band bottom 0.44 eV above r²SCAN's, whose gap is 2.61 eV with the supercell's settings. These values leave out spin–orbit coupling, which widens the ground state's gap by 0.02 eV. Unless it is said below, a deep level stays put while those edges move, so its depth changes by that edge's shift.", "The defect's levels aren't settled, since at a charge of +4 the whole cell rearranged. Started from the same rearrangement, the perfect supercell gains nothing that matters in PBEsol, so the rearrangement is the defect's own, and reaches too far for this cell.", "The study goes on without counting those runs of the defect, so none of the numbers below is settled. As the Fermi level rises through the gap, the defect's charge goes from +4 to +3, then 0, then −1. (+4/+3) lies 0.86 eV above the valence-band top and 2.88 eV below the conduction-band bottom. (+3/0) lies 2.04 eV above the valence-band top and 1.70 eV below the conduction-band bottom. It takes more than one electron at once (negative U), and there the charge +2 lies 0.65 eV higher and +1 lies 0.41 eV higher. (0/−1) lies 3.03 eV above the valence-band top and 0.71 eV below the conduction-band bottom.", "At a charge of −1, with one unpaired electron and 54% of the atoms' spin on one Au, it has 1 O at 1.20 Å and 1 Au at 2.00 Å, where O had 1 I at 1.91 Å and 1 Au at 2.00 Å (of which 1 I is now 2.17 Å away), and lies 1.1 Å off the site, and one O atom has moved 1.3 Å off its site. At a charge of 0, it has 1 O at 1.21 Å and 1 Au at 2.00 Å, where O had 1 I at 1.91 Å and 1 Au at 2.00 Å (of which 1 I is now 2.18 Å away), and lies 1.0 Å off the site, and one O atom has moved 1.4 Å off its site. At a charge of +3, with one unpaired electron and 76% of the atoms' spin on one I, three O and one Au, it has 2 O at 1.24 Å and 1 Au at 2.02 Å, where O had 1 I at 1.91 Å and 1 Au at 2.00 Å (of which 1 I is now 2.92 Å away), and lies 1.0 Å off the site, and one O atom has moved 1.8 Å towards the defect's site. At a charge of +4, it has 2 O at 1.22 to 1.31 Å and 1 Au at 2.01 Å, where O had 1 I at 1.91 Å and 1 Au at 2.00 Å (of which 1 I is now 2.68 Å away), and lies 0.9 Å off the site, and one O atom has moved 1.9 Å towards the defect's site.", "Formation energy, not settled: 6.00 eV with the Fermi level in mid-gap (−0.46 eV at the valence-band top and 5.80 eV at the conduction-band bottom), with chemical potentials, counted from the elements at 0 K, of −4.09 eV for C and 0.00 eV for O, in equilibrium with solid K₂Au(IO₃)₅ from the Materials Project, solid Au₂O₃ from the Materials Project and solid CO₂ from the Materials Project. By these energies the crystal can't form from I₂ and O₂ at 1000 K and 1 bar (−1.06 eV for I and −1.10 eV for O), so the growth that needs the least of those gases is taken, whether or not it is the best. Where the energy is below zero, the defect would form until it had moved the Fermi level.", "At a charge of +1 the defect can capture an electron from the conduction-band bottom, which frees 2.12 eV. Its luminescence isn't settled, since its levels aren't, so these numbers are only for information. The atoms then move, by 10.8 amu^½ Å in mass-weighted distance, and give 1.03 eV to phonons, so the emission peaks at 1.09 eV. Of that relaxation, 0.23 eV is the correction for the cell's size, mostly for the ions' polarisation beyond it. The motion and its forces are only those within the cell. By the forces that set off that motion, the phonons' mean energy is 48 meV, and so the Huang–Rhys factor is 22. That makes the band 0.52 eV wide at half its height in the cold, and 0.61 eV at 300 K. The two states' parabolas cross 0.29 eV up, which is the classical barrier to capture without light. Any error in HSE06's gap passes into these energies. This capture is at the level (+1/0), 1.62 eV above the valence-band top and 2.12 eV below the conduction-band bottom. That isn't among the levels above, since the state at a charge of +1 misses being stable by 0.41 eV where it comes nearest. In that state, with one unpaired electron and 62% of the atoms' spin on one I and one O, it has 1 O at 1.20 Å and 1 Au at 2.00 Å, where O had 1 I at 1.91 Å and 1 Au at 2.00 Å (of which 1 I is now 2.27 Å away), and lies 1.1 Å off the site, and one O atom has moved 1.3 Å off its site.", "At a charge of +4 at least one starting structure didn't settle, or rearranged the whole cell, and is left out.", "These further numbers aren't settled. Another state at a charge of +4 isn't counted, since the whole cell rearranged. If it is counted, then by r²SCAN's own states, at +4, +3, +2, +1, 0, −1 and −2, (+4/+3) lies 1.71 eV above the valence-band top.", "No charge more positive than +4 was calculated, though it may reach one, so a level may be missing, and the formation energy too high. Only the nearest neighbours are listed, so longer bonds may be left out.", "Another form of this crystal is 2 meV per atom lower, so this one may be unstable to a distortion that this supercell can't hold."]}, "run_times": {"this_property": ["Our DFT code, r²SCAN single point (18 atoms, 36 k-points): 22 s on 4 vCPUs (Intel Xeon).", "Our DFT code, HSE06 single point with band energies (18 atoms, 36 k-points, bands at 3 k-points): 4.1 min on 16 vCPUs (Intel Xeon).", "Our DFT code, r²SCAN single point with band energies (18 atoms, 72 k-points, bands at 4 k-points): 38 s on 4 vCPUs (Intel Xeon).", "Our DFT code, r²SCAN DFPT Γ-point phonons, permittivity and Born charges with their ground state (18 atoms, 50 k-points, further k-points of its own for the field's response): 96 s on 16 vCPUs (Intel Xeon).", "pydefect, finite-size charge corrections, 31 runs: 2 to 3 s each on 4 vCPUs, summing to 65 s.", "Its runs, timed or not, include those on the perfect crystal, and any on an element, but not those behind its hull of competing phases."]}}